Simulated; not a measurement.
{"formula": "K3NaSn3Se8", "space_group": "P4/nbm", "property": "relaxed structure and ground state", "method": {"name": "PBE", "program": "dft", "in_general": "The crystal is relaxed with density functional theory in a plane-wave PAW code, using PBE, a GGA functional, with spin. DFT starts from a learned potential's guess (PET-MAD or PET-OMat) where that lies near the starting structure, and from the starting structure too where the guess goes far. A few collinear magnetic orders are tried wherever a moment survives, and the relaxation keeps the starting symmetry unless such an order lowers it. All this is at 0 K, for perfectly ordered crystals, without zero-point energy, spin–orbit coupling, a Hubbard U or long-range dispersion forces."}, "values": {"volume_Å3_per_atom": 32.52, "density_g_per_cm3": 3.84, "formation_energy_eV_per_atom": -0.781, "band_gap_eV": 1.45, "least_direct_gap_eV": 1.45, "magnetic_order": "none"}, "structure": {"origin_choice": 2, "cell": {"a": 8.371, "c": 13.923}, "sites": [["K", "2a", 0.25, 0.25, 0], ["K", "4g", 0.25, 0.25, 0.2785], ["Na", "2c", 0.75, 0.25, 0], ["Sn", "2d", 0.75, 0.25, 0.5], ["Sn", "4h", 0.75, 0.25, 0.2453], ["Se", "8m", 0.0706, 0.9294, 0.1471], ["Se", "8m", 0.0873, 0.9127, 0.6236]], "relaxed_in": "PBE", "starting_structure": "a measured one from the Crystallography Open Database", "before_relaxation": {"space_group": "P4/nbm", "origin_choice": 2, "cell": {"a": 8.121, "c": 13.672}, "sites": [["K", "2a", 0.25, 0.25, 0], ["K", "4g", 0.25, 0.25, 0.2773], ["Na", "2c", 0.75, 0.25, 0], ["Sn", "2d", 0.75, 0.25, 0.5], ["Sn", "4h", 0.75, 0.25, 0.2458], ["Se", "8m", 0.0689, 0.9311, 0.1473], ["Se", "8m", 0.0858, 0.9142, 0.622]]}}, "measured": ["Measured at an unlisted temperature: a = 8.121 Å and c = 13.672 Å (Chen et al., Acta Crystallographica C, 2000; COD 2011406). The relaxed volume is 8.2% larger. In the measured cell, the relaxed fractional coordinates put every atom within 0.03 Å of its measured place."], "notes_on_the_results": {"notes": ["Relaxed K₃NaSn₃Se₈: space group P4/nbm, 30 atoms in the primitive cell, 32.52 Å³ per atom, 3.84 g/cm³", "Neighbours: K1 has 8 Se at 3.70 Å. K2 has 8 Se (4 at 3.42 and 4 at 3.58 Å). Na has 4 Se at 2.95 Å [NaSe₄ tetrahedron, angles 92 to 119°]. Sn1 and Sn2 have 4 Se at 2.53 to 2.65 Å [SnSe₄ tetrahedron, angles 93 to 116°]. Se1 has 1 Sn at 2.53 Å, 1 Na at 2.95 Å and 4 K (2 at 3.58 and 2 at 3.70 Å). Se2 has 2 Sn at 2.58 and 2.65 Å (85° apart) and 2 K at 3.42 Å. The shortest Na–Sn distance is 3.41 Å, Sn–Sn 3.55 Å and K–K 3.88 Å.", "Formation energy: −0.781 eV per atom, from bcc K (space group Im-3m), bcc Na (space group Im-3m), grey Sn (space group Fd-3m) and trigonal Se (space group P3_121).", "Magnetism: no moments survive from a start with parallel spins.", "Band gap (PBE): 1.45 eV, direct, at Γ."]}, "run_times": {"this_calculation": ["The learned potential PET-MAD, first guess at the structure, which DFT may not use (30 atoms): 18 s on 4 vCPUs (AMD EPYC).", "PBE single point, 2 runs (30 atoms): 42 s (18 k-points, spin-polarised) and 52 s (75 k-points) on 4 vCPUs (Intel Xeon).", "PBE relaxation (30 atoms, 18 k-points, 6 steps): 20 s on 16 vCPUs (Intel Xeon).", "PBE single point with band energies, 2 runs (30 atoms, 18 k-points): 16 s (bands at 23 k-points) and 30 s (bands at 46 k-points) on 16 vCPUs.", "Together these used 25 vCPU-minutes."]}}